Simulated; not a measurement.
{"formula": "Ga2SnGeS6", "space_group": "Fdd2", "property": "the gap in a hybrid made for molecules, with unscreened exchange at long range", "method": {"name": "a long-range corrected hybrid, starting from the crystal as relaxed in r²SCAN+rVV10", "program": "dft", "settings": {"hybrid": "CAM-B3LYP"}, "run_in": "CAM-B3LYP", "as_run": ["The DFT code calculated the crystal as relaxed in r²SCAN+rVV10, with no atom moved, in CAM-B3LYP, which has 19% exact exchange at short range and 65% at long range, with parameters fitted to molecules."], "in_general": "CAM-B3LYP (Yanai et al., 2004) and LC-ωPBE (Vydrov and Scuseria, 2006) lack a crystal's screening. Spin–orbit coupling and zero-point motion are left out. Allowing for those, in our tests CAM-B3LYP's gaps were 1 to 3 eV too wide in semiconductors and main-group oxides, and LC-ωPBE's 4 to 5, reaching 5 and 7 with partly filled d shells. CAM-B3LYP was within about 1 eV in alkali halides and alkaline-earth fluorides. The DFT code gives the levels and the moments. Our own scripts find the band edges, taking levels between the k-mesh's points from a like hybrid of shorter range."}, "notes": ["The DFT code calculated the crystal as relaxed in r²SCAN+rVV10, with no atom moved, in CAM-B3LYP, which has 19% exact exchange at short range and 65% at long range, with parameters fitted to molecules."], "structure": {"cell": {"a": 7.167, "b": 45.27, "c": 11.646}, "sites": [["Ga", "16b", 0.0075, 0.1844, 0], ["Ga", "16b", 0.0268, 0.1336, 0.2306], ["Sn", "16b", 0.04, 0.3256, 0.0976], ["Ge", "8a", 0, 0, 0.3129], ["Ge", "8a", 0, 0, 0.8022], ["S", "16b", -0.0021, 0.0397, 0.2031], ["S", "16b", 0.0135, 0.3695, 0.924], ["S", "16b", -0.0049, 0.1441, 0.8933], ["S", "16b", 0.0074, 0.2544, 0.1773], ["S", "16b", 0.0172, 0.0392, 0.6861], ["S", "16b", 0.0923, 0.1809, 0.1857]], "relaxed_in": "r²SCAN+rVV10", "starting_structure": "a calculated one from the Materials Project"}, "values": {"band_gap_by_CAM-B3LYP_in_eV": 4.93}, "notes_on_the_results": {"notes": ["Band gap (CAM-B3LYP): 4.93 eV, direct, at Γ. r²SCAN+rVV10's own gap is 1.51 eV, and direct."]}, "run_times": {"this_calculation": ["CAM-B3LYP single point (40 atoms, 9 k-points): 2.1 min on 32 vCPUs (AMD EPYC).", "The DFT code, double-range-separated hybrid single point with band energies (40 atoms, 9 k-points, bands at 4 k-points): 3.0 min on 32 vCPUs (AMD EPYC).", "Together these used 2.7 vCPU-hours."]}}